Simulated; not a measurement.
{"formula": "Ba2SrZn3F12", "space_group": "R-3m", "property": "spin–orbit splittings at the band edges", "method": {"name": "r²SCAN with spin–orbit coupling", "program": "dft", "known_error": "In our tests on 11 semiconductors with no atom heavier than tellurium, r²SCAN's split-off energies were typically 5% under the measured ones (in Carrier and Wei, arXiv:cond-mat/0403409), while its gaps are usually too narrow, and its spin splittings have had only one test against measurement (Sakano et al., arXiv:1205.3005)."}, "notes": ["The bands, and so the gap, were made self-consistent with spin–orbit coupling, with no atom moved.", "The crystal has an inversion, which with time reversal keeps every level twofold, so no band's spins are split.", "Coordinates of k are in the reciprocal axes of the conventional cell.", "The remaining notes are on the crystal's structure and ground state.", "The gap of a halide in r²SCAN is typically 25 to 35% too narrow, by our tests."], "values": {"r²SCAN_gap_without_the_coupling_eV": 5.31, "r²SCAN_gap_with_the_coupling_eV": 5.3, "valence_top_at": "near k = (0, 0, 1.33)", "conduction_bottom_at": "Γ", "valence_spin_splitting_meV": 0, "valence_spin_splitting_coefficient_α_eV_Å": 0, "conduction_spin_splitting_meV": 0, "conduction_spin_splitting_coefficient_α_eV_Å": 0}, "structure": {"cell": {"a": 7.326, "c": 16.878}, "sites": [["Ba", "6c", 0, 0, 0.3885], ["Sr", "3a", 0, 0, 0], ["Zn", "9d", 0.5, 0, 0.5], ["F", "18h", 0.1363, 0.8637, 0.1372], ["F", "18h", 0.141, 0.859, 0.7153]], "relaxed_in": "r²SCAN", "starting_structure": "a calculated one from the Alexandria database"}, "ground_state": {"method": "r²SCAN", "program": "dft", "energy_above_hull_meV_per_atom": 70, "magnetic_order": "none"}, "notes_on_the_results": {"notes": ["Without the coupling, neither edge is a threefold level that lies clear of the other bands, so no split-off energy is given."]}, "run_times": {"this_property": ["r²SCAN+SOC single point with band energies (18 atoms, 50 k-points, with a search for the band edges over many further k-points): 16 s on 16 vCPUs (AMD EPYC)."]}}